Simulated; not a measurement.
{"fragment": "H", "formula": "H", "covered_by": "Cl*, 15 in the cell, or 11.0 a nm²", "face": "γ-TiAl(110)", "about": "Part of a network of reactions for the thermal atomic layer deposition of TiAl on itself. The slab was cut from the crystal at rev-vdW-DF2's lattice (a = 2.808, c = 4.064 Å), and is 8.4 Å thick, with its lowest 57% of atoms held and Al outermost. Its indices are those of the usual four-atom cell, whose a is √2 times that one. In rev-vdW-DF2 it had the lowest surface energy, by only 1 to 3%, of 8 endings of 5 low-index faces that aren't polar, each in its smallest cell, at chemical potentials midway between those of the film's equilibria with its two neighbouring solids. In rev-vdW-DF2's tests of this slab with Cl, CO and an adatom, a finer k-mesh than the energies' moved an energy of adsorption by up to 0.02 eV (1.3%), a wider cell (where the site was the same) by 0.02 eV (1.4%), and more held layers by 0.09 eV (6.0%), where the percentages are of those energies' mean size. The film is taken to be this form of the crystal, though it may grow in another, or be amorphous. The clean slab has no moment in rev-vdW-DF2, but r²SCAN+rVV10 has a magnetic state that is 5 meV an atom lower, which isn't used.", "method": "Plane-wave PAW DFT in our DFT code. rev-vdW-DF2 made the structures and vibrations, from starts that learned potentials proposed, and r²SCAN+rVV10, optB88-vdW and RPBE are single points on those structures. optB88-vdW is close kin to rev-vdW-DF2, so their agreement shows little. RPBE has no dispersion, so it binds large fragments too weakly, to the slab and to each other. A star marks what is adsorbed. Energies are electronic, with no zero-point energy unless they say so. PET-MAD ran with D3 dispersion. The slab is Al48Ti36, with its lowest 48 atoms held, in a cell of 1.37 nm² by 25 Å, with a dipole correction. Its k-mesh is 2×2 shifted for structures and 3×3 for energies, which are extrapolated from a Gaussian smearing of 0.2 eV. Each energy had a search for lower electronic states. rev-vdW-DF2's also tested for a magnet, and the other methods have spin only where it found one. In a bond or a structure the slab's atoms are marked (s) and the layer's (l), and z is from the slab's highest atom under the layer alone. Atoms count as bonded within 1.22 times the sum of their covalent radii plus 0.1 Å, and hollows of different stacking aren't told apart. Wavenumbers are with the slab held still, so by the reduced mass the stretch of a bond to one of its atoms is too low, by up to about half where that atom is much the lighter. The layer is held still too, so the stretch of a heavy atom's bond to one of its light atoms can be several times too low. The layer's copies are spectators, and whatever the equation names is added to them. Every structure has that same count, which stay whole on the slab but are arranged anew, and its energy is taken against the layer alone, as its own search arranged it, which needn't be the lowest way. What is added can squeeze the spectators into the rest of a small cell, which can cost more than on a wide face at this coverage. Only a metal atom that is added, bare or in a complex, may bond to spectators, and not if one of its ligands is their like. Any other bond to one counts as another species, and so as another step. Whether such a layer would form, or last at a process's temperature, isn't tested here.", "the_layer_alone_in_rev-vdW-DF2": {"copies_by_their_bonds": {"Cl to 2 Al": 5, "Cl to 1 Al": 4, "Cl to 2 Al and 1 Ti": 3, "Cl to 2 Al and 2 Ti": 3}, "it_rebuilds_the_face": "It moves atoms of the slab by up to about 1.5 Å."}, "known_errors": ["Against 9 binding energies of H, O and small molecules on Ru, Rh and Ir, derived from measurements, the mean absolute error was 0.33 eV (29% of the mean size) in rev-vdW-DF2, 0.49 (43%) in r²SCAN+rVV10, 0.33 (29%) in optB88-vdW and 0.29 (25%) in RPBE. In rev-vdW-DF2, all of them were too strong. RPBE's error is mostly that of NH₃ and two alkanes, which it binds too weakly or not at all. In rev-vdW-DF2, 7 differences between them of over 0.2 eV (0.61 on average) were 25% off, and 100% had the right sign. So rev-vdW-DF2 missed our pass mark (0.2 eV and 25%, with differences under 50% off and 85% right in sign). Trends between faces are barely tested. No measured case had a halogen, a precursor or a large ligand, or was on Mo or a compound.", "That check is of clean faces. Among spectators only two values were checked, water's binding among O on Ru and CO's barrier to burning among O on Rh (with 0.44 of a layer, against the measured 0.5), and the mean absolute error was 0.18 eV (20% of the mean size) in rev-vdW-DF2, 0.33 (37%) in r²SCAN+rVV10, 0.18 (21%) in optB88-vdW and 0.27 (30%) in RPBE. These are too few for a pass.", "A lower arrangement may exist. A fragment that is no step's reactant has seldom had such a start.", "Of 161 random states and tops on covered faces, a search twice as long from another seed found one lower by over 0.1 eV for 29 (18%), by 1.12 eV at most, and only a higher one for 25. It found one for 1 of the 2 that had none.", "In 14 random cases with no spin in the narrower cells, VASP's r²SCAN+rVV10 gave the saddles' heights over their two ends within 0.008 eV of this program's on average (1.0% of their mean size), and 0.04 eV at worst."], "search": "The learned potential PET-MAD relaxed 124 starts, and then 64 changes to the lowest. Some were set aside, as one of the slab's atoms left its site (36 starts); it bonded to a spectator (5 starts); a spectator rose out of contact with the slab (3 starts). Another learned potential relaxed the lowest again. DFT relaxed 5 of the proposed structures.", "reaction": "0.5 H2(g) → H*", "its_energy_eV": {"covered": {"rev-vdW-DF2": -0.82, "r²SCAN+rVV10": -0.96, "optB88-vdW": -0.81, "RPBE": -0.63, "range": "0.33 eV, 41% of their mean size (0.15 eV without RPBE)", "signs": "agree"}, "clean": {"rev-vdW-DF2": -0.57, "r²SCAN+rVV10": -0.64, "optB88-vdW": -0.55, "RPBE": -0.4}}, "rise_from_the_clean_face_eV": {"rev-vdW-DF2": -0.26, "r²SCAN+rVV10": -0.32, "optB88-vdW": -0.26, "RPBE": -0.22, "range": "0.10 eV, 38% of their mean size (0.06 eV without RPBE)", "signs": "agree"}, "in_rev-vdW-DF2": {"bonded": "H to 1 Al and 2 Ti", "bonded_on_the_clean_face": "H to 1 Al and 2 Ti", "bonds_to_the_slab_Å": {"H1–Al(s)": [1.86], "H1–Ti(s)": [1.87, 1.88]}, "bader_charge_e": -0.73, "work_function_eV": {"the_layer_alone": 5.22, "with_it": 5.22}, "wavenumbers_cm-1": "810 1262 1290", "to_the_nearest_spectators_Å": ["H1–Cl(l) 2.69", "H1–Cl(l) 2.78", "H1–Cl(l) 2.91"], "structure_Å": "H1 0.00 0.00 -1.01; Ti(s) -0.14 -1.33 -2.34; Ti(s) -0.26 1.32 -2.32; Al(s) 1.84 -0.05 -0.75; Cl(l) -0.93 -2.41 -0.27; Cl(l) -0.22 2.65 -0.20; Cl(l) 1.60 -0.21 1.41"}, "doubts": ["Some of these results are doubtful; see the notes after them."], "notes_on_the_results": {"doubts": ["H*, with the layer, moves an atom of the slab by about 1.86 Å, so it doesn't simply lie on the face as that was cut.", "The layer itself may not last. In rev-vdW-DF2 a structure of it in which one of the slab's atoms left its site lay 3.26 eV lower, and was set aside."]}, "run_times": ["a search for a fragment's layers with the learned potential PET-MAD (108 atoms): 5,760 s on 16 vCPUs (AMD EPYC).", "anneals by molecular dynamics, and relaxations with a learned potential, and not DFT (99 atoms): 120 s on one shared H100.", "relaxations with a learned potential, and not DFT, 2 runs (99 to 100 atoms): 4 s each on one shared H100.", "rev-vdW-DF2 relaxation of a slab in our DFT code, 13 runs (99 to 100 atoms): 88 to 425 s each on 16 vCPUs (AMD EPYC, Intel Xeon).", "rev-vdW-DF2 single point on a slab in our DFT code, with a search for lower electronic states, 5 runs (99 to 100 atoms): 22 to 899 s each on 16 vCPUs (AMD EPYC, Intel Xeon).", "a search for a fragment's poses with the learned potential PET-MAD (85 atoms): 54 s on 16 vCPUs (AMD EPYC).", "a search for a fragment's poses among spectators with the learned potential PET-MAD (100 atoms): 1,162 s on 16 vCPUs (Intel Xeon).", "r²SCAN+rVV10 single point on a slab in our DFT code, with a search for lower electronic states, 3 runs (99 to 100 atoms): 249 to 451 s each on 16 vCPUs (AMD EPYC, Intel Xeon).", "optB88-vdW single point on a slab in our DFT code, with a search for lower electronic states, 3 runs (99 to 100 atoms): 70 to 96 s each on 16 vCPUs (AMD EPYC, Intel Xeon).", "RPBE single point on a slab in our DFT code, with a search for lower electronic states, 3 runs (99 to 100 atoms): 51 to 52 s each on 16 vCPUs (AMD EPYC).", "rev-vdW-DF2 force constants of an adsorbate by finite differences in our DFT code (100 atoms): 93 s on 16 vCPUs (AMD EPYC)."]}